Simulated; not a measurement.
{"formula": "EuPd2Si2", "space_group": "I4/mmm", "property": "a calculation that gave no result", "of": "relaxed structure and ground state", "method": {"name": "vdW-DF-cx", "program": "VASP 6.6.1", "in_general": "The crystal is relaxed with density functional theory in VASP, a plane-wave PAW code, using vdW-DF-cx, a nonlocal van der Waals functional, with spin. DFT starts from a learned potential's guess (PET-MAD or PET-OMat) where that lies near the starting structure, and from the starting structure too where the guess goes far. A few collinear magnetic orders are tried wherever a moment survives, and the relaxation keeps the starting symmetry unless such an order lowers it. All this is at 0 K, for perfectly ordered crystals, without zero-point energy, spin–orbit coupling or a Hubbard U. VASP gives the energies, forces and stresses, and our own optimiser moves the atoms and the cell, with the stress corrected for the finite cutoff."}, "notes": ["Its times may leave out other runs that it had begun."], "structure": {"relaxed_in": null, "starting_structure": "a calculated one from the Materials Project", "before_relaxation": {"space_group": "I4/mmm", "cell": {"a": 4.237, "c": 9.953}, "sites": [["Eu", "2a", 0, 0, 0], ["Pd", "4d", 0, 0.5, 0.25], ["Si", "4e", 0, 0, 0.3785]]}}, "notes_on_the_results": {"notes": ["The electrons did not reach self-consistency."]}, "run_times": {"this_calculation": ["VASP, vdW-DF-cx single point, 7 runs (spin-polarised): from 54 s (5 atoms, 256 k-points, light settings) to 3.5 min (10 atoms, 256 k-points) on 16 vCPUs, summing to 15 min.", "The learned potential PET-OMat, finite-difference Hessian to precondition DFT's relaxation, 3 runs: from 9 s to 11 s (both of those: 5 atoms) on 4 vCPUs (AMD EPYC), summing to 29 s.", "VASP, vdW-DF-cx relaxation, 3 runs (spin-polarised): from 2.9 min (5 atoms, 200 k-points, 3 steps) to 8.7 min (10 atoms, 256 k-points, 4 steps) on 16 vCPUs (AMD EPYC), summing to 17 min.", "VASP, vdW-DF-cx single point with band energies, with its SCF unconverged, 2 runs (10 atoms, 256 k-points, spin-polarised): 15 to 22 min each on 16 vCPUs (AMD EPYC).", "VASP, check of an input that wasn't run, unfinished: 2 s on 16 vCPUs (AMD EPYC).", "Together these used 19 vCPU-hours."]}}